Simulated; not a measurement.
{"formula": "SrSnO3", "space_group": "C2/c", "property": "band gap under pressure", "method": {"name": "r²SCAN, from cells of slightly less and more volume with the shape and atoms relaxed, at 0 K", "program": "dft", "known_error": "In our tests of r²SCAN on nine mostly stiff crystals without moments, the gap's dE/d ln V was on average 1.0 eV from the measured one and its dE/dP 7 meV per GPa, though a soft crystal's error per GPa can be many times that."}, "notes": ["The slopes leave out spin–orbit coupling, which can change them.", "The remaining notes are on the crystal's structure and ground state.", "The gap in r²SCAN is typically 20 to 30% too narrow, by our tests."], "caution": "Some of these results are doubtful; see the notes after them.", "structure": {"cell": {"a": 11.175, "b": 9.969, "c": 5.471, "beta": 93.51}, "sites": [["Sr", "8f", 0.2138, 0.1091, 0.2851], ["Sn", "4e", 0, 0.42, 0.25], ["Sn", "4e", 0, 0.7651, 0.25], ["O", "8f", 0.0964, 0.4242, 0.9306], ["O", "8f", 0.0985, 0.2858, 0.4524], ["O", "8f", 0.1347, 0.1179, 0.8647]], "relaxed_in": "r²SCAN", "starting_structure": "a calculated one from the Alexandria database"}, "values": {"gap_slope_with_pressure_meV_per_GPa": 46.7, "gap_slope_with_log_volume_eV": -5.18, "least_direct_gap_slope_with_log_volume_eV": -5.39, "hydrostatic_bulk_modulus_GPa": 111}, "ground_state": {"method": "r²SCAN", "program": "dft", "energy_above_hull_meV_per_atom": 116, "band_gap_eV": 3.02, "band_gap_with_spin_orbit_eV": 3.02, "magnetic_order": "none"}, "notes_on_the_results": {"notes": ["With 2% less and more volume (steps of 0.02 in ln V), and the shape and atoms relaxed, the pressure changes by +2.33 and −2.11 GPa, which is a bulk modulus of 111 GPa. Each 1% of volume changes a by 0.41%, b by 0.27% and c by 0.31%, and the angles too.", "The r²SCAN gap changes by +106 meV when squeezed and by −101 meV when stretched, so dE/d ln V is −5.18 eV and dE/dP is 46.7 meV per GPa.", "The least direct gap changes by +110 meV when squeezed and by −105 meV when stretched, so its dE/d ln V is −5.39 eV and its dE/dP is 48.7 meV per GPa.", "In this method a strain lowers the structure's energy, so it is mechanically unstable, and these results are for it with its symmetry kept.", "The remaining notes are on the crystal's structure and ground state.", "The crystal lies 116 meV per atom above another structure of this formula, a measured one (COD 9014162) in space group Pnma."]}, "run_times": {"this_property": ["r²SCAN relaxation in a fixed cell, 9 runs (20 atoms, 128 k-points): from 13 s (3 steps) to 42 s (5 steps) on 16 vCPUs, summing to 4.2 min.", "r²SCAN single point with band energies, 3 runs (20 atoms, 30 k-points, bands at 25 k-points): 24 to 34 s each on 4 vCPUs (Intel Xeon), summing to 92 s.", "Together these used 74 vCPU-minutes."]}}